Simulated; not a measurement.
{"formula": "Co2GeF8", "space_group": "P-1", "property": "electronic permittivity and Born charges", "method": {"name": "HSE06 perturbation theory, with the ions held, on the structure from r²SCAN+U (U = 2.3 eV on Co), in its magnetic order", "program": "dft", "known_error": "In our tests of HSE06 on 15 magnetic insulators, beside four in which it gave no value or didn't finish, the electronic permittivity was typically 6% from the measured one, and no crystal's mean error was much over 10%, except in two compounds of Eu, whose values were 20 and 51% too high."}, "notes": ["The indices and the reflectance, at normal incidence, hold well below the gap and above the vibrations, and the polarisability is by Clausius and Mossotti's relation. A single permittivity is a mean over directions, and the single index and the reflectance follow from the mean electronic permittivity. The principal indices are listed lowest first, and the birefringence is their spread.", "Tensors have x along a and y in the plane of a and b, and a Born tensor is that of the atom at its site's listed position, with a row for each direction of the field. An element's sites are numbered in the structure's order.", "The structure's stability wasn't tested in HSE06.", "The remaining notes are on the crystal's structure and ground state.", "The crystal's structure is within 0.1 Å of space group C2/m.", "In our tests on five chlorides and bromides, the gap in r²SCAN with a U was up to 1.5 eV too narrow. We have tested no fluoride, whose gap may be several eV too narrow.", "r²SCAN+U can choose the wrong magnetic order, or give one to a crystal that really has none.", "With a U, an order of the d orbitals can distort a crystal far more than it really does."], "structure": {"cell": {"a": 4.255, "b": 5.566, "c": 5.596, "alpha": 73.04, "beta": 88.71, "gamma": 88.12}, "sites": [["Co", "2i", 0.2553, 0.3744, 0.3792], ["Ge", "1a", 0, 0, 0], ["F", "2i", 0.2205, 0.0938, 0.7097], ["F", "2i", 0.2275, 0.7107, 0.0979], ["F", "2i", 0.2562, 0.6003, 0.604], ["F", "2i", 0.2591, 0.1576, 0.1504]], "relaxed_in": "r²SCAN+U (U = 2.3 eV on Co)", "starting_structure": "a calculated one from the Alexandria database"}, "values": {"electronic_permittivity": 2.3, "refractive_index": 1.52, "principal_refractive_indices": [1.508, 1.518, 1.527], "birefringence": 0.019, "reflectance_below_the_gap": 0.042, "electronic_polarisability_Å3_per_formula_unit": 9.16, "electronic_permittivity_tensor": [[2.3, 0.02, 0.01], [0.02, 2.3, 0], [0.01, 0, 2.31]], "born_charges_e": [{"site": "Co", "mean": 2.32, "tensor": [[2.31, 0.06, 0.07], [-0.01, 2.34, 0], [0.01, 0, 2.32]]}, {"site": "Ge", "mean": 3.86, "tensor": [[3.55, -0.01, -0.03], [0.23, 3.97, -0.11], [0.18, -0.08, 4.06]]}, {"site": "F1", "mean": -1.05, "tensor": [[-0.8, -0.02, 0.32], [-0.07, -0.8, 0.3], [0.31, 0.23, -1.54]]}, {"site": "F2", "mean": -1.05, "tensor": [[-0.81, 0.29, -0.12], [0.26, -1.32, 0.4], [-0.15, 0.45, -1.01]]}, {"site": "F3", "mean": -1.11, "tensor": [[-1.62, -0.05, -0.04], [-0.01, -0.92, -0.17], [-0.03, -0.17, -0.78]]}, {"site": "F4", "mean": -1.05, "tensor": [[-0.85, -0.28, -0.21], [-0.29, -1.29, -0.48], [-0.23, -0.47, -1.01]]}]}, "ground_state": {"method": "r²SCAN+U", "program": "dft", "energy_above_hull_meV_per_atom": 68, "magnetic_order": "antiferromagnetic"}, "notes_on_the_results": {"notes": ["The remaining notes are on the crystal's structure and ground state.", "The crystal's relaxation began in space group C2/m with 11 atoms in the primitive cell, and didn't keep that symmetry."]}, "run_times": {"this_property": ["HSE06 single point (22 atoms, 12 k-points, spin-polarised): 6.7 min on 16 vCPUs (Intel Xeon).", "HSE06 DFPT permittivity and Born charges with their ground state (22 atoms, 12 k-points, further k-points of its own for the field's response, spin-polarised): 11 min on 16 vCPUs (Intel Xeon).", "Together these used 4.7 vCPU-hours."]}}